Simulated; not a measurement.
{"formula": "Sn2P2S6", "space_group": "P2_1/c", "property": "relaxed structure and ground state", "method": {"name": "PBE+D3", "program": "dft", "in_general": "The crystal is relaxed with density functional theory in a plane-wave PAW code, using PBE+D3, with spin. That is PBE, a GGA functional, with the D3(BJ) correction for dispersion forces. DFT starts from a learned potential's guess (PET-MAD or PET-OMat) where that lies near the starting structure, and from the starting structure too where the guess goes far. A few collinear magnetic orders are tried wherever a moment survives, and the relaxation keeps the starting symmetry unless such an order lowers it. All this is at 0 K, for perfectly ordered crystals, without zero-point energy, spin–orbit coupling or a Hubbard U."}, "notes": ["Its formula, as written here, counts as 2 formula units."], "values": {"volume_Å3_per_atom": 22.01, "density_g_per_cm3": 3.71, "formation_energy_eV_per_atom": -0.405, "band_gap_eV": 1.52, "least_direct_gap_eV": 1.73, "magnetic_order": "none"}, "structure": {"cell": {"a": 6.51, "b": 7.379, "c": 11.107, "beta": 124.4}, "sites": [["Sn", "4e", 0.2211, 0.1222, 0.2582], ["P", "4e", 0.1317, 0.6101, 0.0677], ["S", "4e", 0.0955, 0.193, 0.9411], ["S", "4e", 0.2904, 0.6932, 0.9626], ["S", "4e", 0.3773, 0.0003, 0.7672]], "relaxed_in": "PBE+D3", "starting_structure": "a measured one from the Crystallography Open Database", "before_relaxation": {"space_group": "Pc", "cell": {"a": 6.513, "b": 7.488, "c": 11.31, "beta": 124}, "sites": [["Sn", "2a", 0, 0.1144, 0], ["Sn", "2a", 0.4363, 0.3755, 0.5009], ["P", "2a", 0.0682, 0.3608, 0.6566], ["P", "2a", 0.322, 0.1447, 0.7904], ["S", "2a", 0.0979, 0.052, 0.278], ["S", "2a", 0.2975, 0.4483, 0.1672], ["S", "2a", 0.4813, 0.0633, 0.6877], ["S", "2a", 0.5606, 0.2437, 0.9879], ["S", "2a", 0.8361, 0.2511, 0.4628], ["S", "2a", 0.8992, 0.4462, 0.7518]]}}, "measured": ["The calculation began from the structure of COD 7222638 (Zeitschrift für Naturforschung B 29, 312, 1974)."], "notes_on_the_results": {"notes": ["Relaxed Sn₂P₂S₆ (its formula unit is taken as SnPS₃): space group P2_1/c, 20 atoms in the primitive cell, 22.01 Å³ per atom, 3.71 g/cm³", "The crystal began in space group Pc with 20 atoms in the primitive cell, and ended within 0.03 Å of this higher symmetry.", "Neighbours: Sn has 8 S at 2.92 to 3.18 Å. P has 3 S (1 at 2.03 and 2 at 2.04 Å) and 1 P at 2.22 Å. S1 has 1 P at 2.04 Å and 3 Sn (1 at 2.92, 1 at 3.07 and 1 at 3.18 Å). S2 has 1 P at 2.04 Å and 3 Sn (1 at 2.98, 1 at 3.10 and 1 at 3.12 Å). S3 has 1 P at 2.03 Å and 2 Sn at 2.93 and 2.95 Å. The shortest Sn–P distance is 3.51 Å.", "DFT ends in this structure both from the starting structure and from a learned potential's guess.", "Formation energy: −0.405 eV per atom, from white Sn (space group I4_1/amd; PBE+D3 puts this form 49 meV per atom lower than grey Sn), black P (space group Cmce; measured enthalpies usually start from red P or else from white P, which lies higher) and orthorhombic S₈ (space group Fddd).", "Magnetism: no moments survive from a start with parallel spins.", "Band gap (PBE+D3): 1.52 eV, indirect, from a point near k = (0, 0.34, 0) to a point near k = (0.43, 0.04, −0.71). The least direct gap is 1.73 eV, at a point near k = (0.4, 0, −0.62). Here k is in the reciprocal axes of the conventional cell."]}, "run_times": {"this_calculation": ["PBE+D3 single point, 2 runs (20 atoms, 24 k-points, spin-polarised): 24 to 27 s each on 4 vCPUs (Intel Xeon).", "PBE+D3 relaxation, 3 runs (20 atoms): from 11 s (96 k-points, 2 steps) to 15 s (24 k-points, 12 steps) on 16 vCPUs (AMD EPYC), summing to 38 s.", "PBE+D3 relaxation, 4 runs (20 atoms): from 18 s (18 k-points, 5 steps) to 40 s (24 k-points, 9 steps) on 4 vCPUs (Intel Xeon), summing to 98 s.", "PBE+D3 single point with band energies (20 atoms, 24 k-points, bands at 74 k-points): 14 s on 16 vCPUs (AMD EPYC).", "PBE+D3 single point with band energies, 2 runs (20 atoms, 24 k-points): 12 s (bands at 9 k-points) and 22 s (bands at 30 k-points) on 4 vCPUs (Intel Xeon).", "s-dftd3, D3 dispersion energies at several volumes (20 atoms): 1 s on 4 vCPUs (Intel Xeon).", "Together these used 26 vCPU-minutes."]}}